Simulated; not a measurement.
{"formula": "Ca4EuO(BO3)3", "space_group": "Cm", "property": "barrier to an ion's migration", "of": {"ion": "Ca", "charge": 2, "mechanism": "vacancy", "path": "the easiest that leads in all three directions"}, "method": {"name": "r²SCAN in a supercell, on paths from nudged elastic bands in the learned potential PET-OMat", "program": "The DFT code, with UPET 0.3.1 and ASE 3.30 for the paths", "known_error": "For doubly charged ions in magnets we have compared only two barriers with measurements, and r²SCAN+U was within the measured range for Co in CoO, and 0.4 eV above it for Ni in NiO, where half of that came from a saddle that ended in a higher electronic state."}, "notes": ["The barrier is the least energy, above the lowest form of one isolated vacancy, at which the hops that were found join into one network in three directions. The energy to make the vacancy, its binding to other defects, and zero-point motion are left out.", "The supercell has 54 atoms and repeats every 9.4 Å, with the crystal's lattice held. The vacancy is made by removing Ca²⁺, against a uniform background charge, so no polaron goes with it.", "The potential's own figures come from structures that the learned potential PET-OMat relaxed and DFT didn't. The potential was trained on PBE, and has no notion of charge.", "An element's sites are numbered in the order in which the structure lists them.", "The search follows a limited number of forms and hops, and can miss a lower path.", "Fixed settings of the search for hops, unless a run says otherwise: BFGS relaxes the defect's forms to 0.015 eV/Å or for 150 steps, whichever comes first. Each hop is first relaxed halfway along, in up to 5 of the roomiest ways past the atoms in between. Only hops that may bear on a barrier, and a few more, get a band, by one of those ways. Another way gets one only if its middle lies below that band's top, so a lower way can be missed. A band starts with 5 to 9 images between its ends, and has springs of 1 eV/Å² and the improved tangent. FIRE moves it to 0.3 eV/Å or for 25 steps, and then, with its top image climbing and looser limits for the others, to 0.04 eV/Å or for 80 steps. A band that passes a resting place is split there. A top image that hasn't settled is then moved on its own, by BFGS. A hop is given up if its ends relax to other places, if over 0.12 eV/Å is left on its top image, or if an atom jumps over 2.2 Å between images. In a larger cell BFGS relaxes each form and saddle to 0.01 eV/Å or for 110 steps, with a saddle kept from moving along its unstable mode, or along its band if none is found. It counts as lost there if its fastest atom's distance to one of its 4 nearest neighbours changes by over 0.3 Å. Any band still running 120 minutes into the search is stopped, and so is any relaxation at 180 minutes.", "Fixed settings of the denser bands in PET-OMat: up to 12 hops that still have no saddle, and may decide the easiest path or the barrier that was asked for, get such bands from two starts, and keep the lower. Those have 7 to 35 images between their ends, whatever number the run has set, and springs of 5 eV/Å². FIRE moves them whole for up to 250 steps, and only then do their top images climb, by BFGS. They are given up 220 minutes into the search, and in this potential the search's other two limits on time are 180 minutes longer than usual.", "Fixed settings of DFT's correction of a hop: it takes up to 10 quasi-Newton steps, which start from the potential's force constants and move no atom over 0.2 Å. They end once the next is predicted to change the energy by under 0.02 eV, or 0.06 after the last that is allowed, and that change is added. A saddle whose first forces reach 0.15 eV/Å (rms) is also tested by a step off it, if any step is left.", "The remaining notes are on the crystal's structure and ground state.", "r²SCAN puts Eu's filled 4f levels too high, which narrows the gap of a compound of divalent Eu or closes it, and its volume can be 5% too small. It also binds trivalent Eu too weakly, by about 0.6 eV for each Eu atom beyond its usual error, in our test against measurement.", "Beside the open 4f shell of trivalent Ce, Eu or Yb, the gap in r²SCAN usually opens at the 4f levels, and was 4 to 8 times too narrow in our tests on five oxides.", "r²SCAN can choose the wrong magnetic order, or give one to a crystal that really has none."], "caution": "Some of these results are doubtful; see the notes after them.", "structure": {"cell": {"a": 8.057, "b": 16.033, "c": 3.567, "beta": 101.4}, "sites": [["Ca", "4b", 0, 0.113, 0], ["Ca", "4b", 0.1246, 0.3168, 0.3321], ["Eu", "2a", 0.3587, 0, 0.6734], ["B", "2a", 0.7336, 0, 0.3737], ["B", "4b", 0.3123, 0.194, 0.7569], ["O", "2a", 0.1841, 0, 0.0874], ["O", "2a", 0.5586, 0, 0.2772], ["O", "4b", 0.1552, 0.17, 0.5595], ["O", "4b", 0.3283, 0.2687, 0.9503], ["O", "4b", 0.32, 0.4255, 0.4212], ["O", "4b", 0.4523, 0.1442, 0.756]], "relaxed_in": "r²SCAN", "starting_structure": "a calculated one from the Open Quantum Materials Database"}, "values": {"barrier_in_all_three_directions_eV": 1.59, "hops_calculated_in_DFT": [{"between": "Ca2 and Ca1", "length_Å": 3.64, "saddle_above_the_lowest_form_eV": 1.58}, {"between": "Ca1 and Ca1", "length_Å": 3.62, "direction": "along b", "saddle_above_the_lowest_form_eV": 1.59}, {"between": "Ca2 and Ca1", "length_Å": 3.64, "saddle_above_the_lowest_form_eV": 1.67}], "neighbours_of_the_moving_ion": {"at_the_limiting_saddle": "4 O at 2.08 to 2.42 Å, 1 more O at 2.46 Å and 2 B at 2.58 to 2.62 Å", "nearest_other_atom_there": "O at 3.41 Å", "nearest_O_there_had_they_not_moved": "1.90 to 2.42 Å", "nearest_O_when_it_is_on_its_lattice_site": "6 at 2.32 to 2.38 Å"}, "by_the_learned_potential_alone": {"barrier_in_all_three_directions_without_size_correction_eV": 1.52, "energies_along_the_limiting_hop_without_size_correction_eV": [0.33, 0.74, 1.43, 1.52, 1.34, 0.73, 0.5, 0.44, 0.34], "limiting_hop_bows_by_Å": 0.3}}, "ground_state": {"method": "r²SCAN", "program": "dft", "energy_above_hull_meV_per_atom": 0, "magnetic_order": "ferromagnetic", "kind_of_order_is_decided_in_this_method": false}, "notes_on_the_results": {"notes": ["As the potential relaxes it in this supercell, without DFT, the vacancy is lowest at Ca2. It is 0.33 eV higher at Ca1.", "The path also needs 2 other kinds of hop, with lower saddles, which this calculation left to the potential.", "The barrier isn't corrected for the strain between the defect and its periodic copies, which is often worth 0.1 eV. The potential's correction, from a cell of 324 atoms (16.2 Å), wasn't applied, since its energies shift there against each other by up to 0.24 eV, which is more than strain would explain, so the cell's size may matter more than usual. The potential's own barrier is about the same in both cells, at 1.52 and 1.53 eV. By a sum over point charges, the charge's interaction with its copies makes the barrier too high by about 1.2 eV divided by the static permittivity, which wasn't calculated.", "The supercell's net moment is 18.0 μB with the vacancy at rest, and 18.0 at the saddle. Each was started from one pattern of spins, and other states of the spins or orbitals, which weren't searched, could shift the barrier.", "On the potential's vacancy and saddle, r²SCAN found forces of 0.44 eV/Å (rms). Relaxing them in r²SCAN moved atoms by up to 0.28 Å. That took 2 steps for the vacancy and 2 steps for the saddle.", "Of 10 candidate hops, the potential has a finished band for 6. With no correction for the cell's size, it has the limiting hop's top at 1.52 eV. The lowest hops that this calculation left to the potential are one from Ca2 to Ca1, of 3.55 Å, with its top at 0.75 eV; one from Ca2 to Ca2, of 3.57 Å along c, at 0.81 eV; one from Ca1 to Ca1, of 3.57 Å along c, at 1.89 eV. Those with no finished band include one from Ca2 to Ca1, of 4.28 Å, whose roughly relaxed middle lies at 2.45 eV.", "The easiest path, which crosses the crystal along c, takes 0.75 eV with a size correction, by a calculation that rests partly on structures which only the potential relaxed.", "To the potential this lattice is squeezed, with a mean pressure of 3.8 GPa, which can shift its own values. The cells of the vacancy and the saddle may have ended in different states of their partly filled f shells, which would shift the barrier. PET-OMat takes no spins as input, and learned mostly from parallel ones.", "In the supercell the potential has 0.81 eV for the saddle that limits its own easiest path, and on the same structures, with no atom moved, a second potential, MACE-MPA-0, has 0.67 eV.", "The remaining notes are on the crystal's structure and ground state.", "Its Eu has a moment of about 6 μB, which marks it as trivalent, or nearly so. The real trivalent ion has no moment in its ground state, since its orbital moment, which is left out here, cancels its spin. r²SCAN also puts its one empty majority-spin 4f level at or just above the Fermi level, which closes any real gap or makes it far too narrow.", "The magnetic order is undecided, since the lowest states are too close to rank with confidence."]}, "run_times": {"this_property": ["The learned potential PET-OMat, relaxations and nudged elastic bands for a vacancy's hops, then single points of the smaller cell in MACE-MPA-0 (53 atoms, at least 6 paths, minima and saddles relaxed again with 323 atoms): 9.3 min on 16 vCPUs (AMD EPYC).", "The learned potential PET-OMat, finite-difference Hessian to precondition DFT's steps, 4 runs (53 atoms): 26 to 42 s each on 4 vCPUs, summing to 2.2 min.", "r²SCAN single point, 15 runs (53 atoms, 6 k-points, spin-polarised, charged cell): 11 to 28 s each on 16 vCPUs, summing to 5.2 min.", "Together these used 4.0 vCPU-hours."]}}